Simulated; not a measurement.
{"formula": "KAgGeF6", "space_group": "P312", "property": "effective masses", "method": {"name": "r²SCAN without spin–orbit coupling or phonons, as the bare bands' conductivity masses, averaged over each edge's carriers at 300 K", "program": "The DFT code and BoltzTraP2 26.3.1", "known_error": "We have no test on bands as narrow as its holes', whose masses depend strongly on the functional, and whose real carriers often hop as small polarons, while in our tests the electrons' masses of 12 semiconductors were 8% off HSE06's."}, "notes": ["A carrier's mass is the harmonic mean over directions.", "The distance to the next band is the least at one k-point, among the states within 0.1 eV of the edge.", "A density-of-states mass gives the effective density of states at 300 K, and can lie under the conductivity mass where a band isn't parabolic.", "Spin–orbit coupling splits a degenerate valence top, and can make the holes' density-of-states mass lighter.", "Values are capped at 50 mₑ. A heavier mass is only rough, and the interpolation's noise can make it far too light.", "The remaining notes are on the crystal's structure and ground state.", "r²SCAN puts Cu's and Ag's filled d levels too high, so such a compound's gap is typically 1 to 2 eV too narrow, and can close."], "structure": {"cell": {"a": 5.827, "c": 5.113}, "sites": [["K", "1a", 0, 0, 0], ["Ag", "1d", "1/3", "2/3", 0.5], ["Ge", "1f", "2/3", "1/3", 0.5], ["F", "6l", 0.4124, 0.079, 0.7024]], "relaxed_in": "r²SCAN", "starting_structure": "a calculated one from the Alexandria database"}, "values": {"electron_mass_mₑ": 0.65, "electron_masses_by_direction_mₑ": {"in the ab plane": 0.61, "along c": 0.76}, "electron_density_of_states_mass_mₑ": 0.65, "effective_density_of_conduction_states_at_300_K_per_cm3": 1.3e+19, "conduction_bottom_at": "Γ", "distance_to_the_next_conduction_band_eV": 3.7, "hole_mass_mₑ": 44, "hole_masses_by_direction_mₑ": {"in the ab plane": 31, "along c": "over 50"}, "hole_density_of_states_mass_mₑ": 35, "effective_density_of_valence_states_at_300_K_per_cm3": 5.2e+21, "valence_top_at": "A", "distance_to_the_next_valence_band_eV": 0.0}, "ground_state": {"method": "r²SCAN", "program": "dft", "energy_above_hull_meV_per_atom": 23, "magnetic_order": "none"}, "notes_on_the_results": {"notes": ["Holes, whose edge lies at A: 30.7 mₑ in the ab plane and 260 along c, with a harmonic mean of 43.6. Their density-of-states mass, with all bands and valleys, is 35.2 mₑ. Two bands meet at the edge, to within 5 meV."]}, "run_times": {"this_property": ["r²SCAN single point with band energies, 3 runs (9 atoms, 80 k-points): from 11 s (bands at 48 k-points) to 14 s (bands at 69 k-points) on 4 vCPUs (AMD EPYC), summing to 37 s.", "r²SCAN single point with band energies, 2 runs (9 atoms, 80 k-points, bands at 320 k-points): 7 to 14 s each on 16 vCPUs (AMD EPYC).", "BoltzTraP2, band interpolation and Boltzmann transport (9 atoms, 3 bands, 133 irreducible k-points): 3 s on 4 vCPUs (AMD EPYC).", "Together these used 8.3 vCPU-minutes."]}}